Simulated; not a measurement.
{"formula": "CsBa2PuO5", "space_group": "Immm", "property": "orbital make-up of the electronic states", "method": {"name": "r²SCAN+U (U = 1 eV on Pu), with Löwdin's projections of the states", "program": "dft", "known_error": "We haven't tested it with a U on an f shell, and without a U another choice of orbitals often changes a share by 10 to 60% of itself, and typically moves a centre by 0.1 eV, or by 0.3 for an early metal's d and 0.7 for a metal's p."}, "notes": ["The DFT code projects the states on free atoms' orbitals, made orthogonal by Löwdin's method, and our own script averages over energy, so counts and shares are approximate.", "A shell's centre is the mean energy of the middle 80% of its filled states, over all its element's atoms, and its marks are the means around their 10% and 90% points. Its count includes its share of the bonds, so a formally empty shell has one too.", "What a shell has below the lowest energy that is counted, as in the 2s bands of N, O and F, is left out, so its count can be short.", "Energies are from the valence-band top, and states are counted down to −12 eV, or −17 for Cs 5p and Ba 5p. A shell may have gaps between its marks, so its centre is a mean and needn't be a level. Weight in a distant band can pull a mark far out, and the centre too.", "The U lowers the filled states of the shell that it acts on and raises the empty ones, so these figures depend on its size.", "In reality the 5f states of Pu are much changed by spin–orbit coupling and by correlation, which are left out, so their figures are only a rough guide.", "The shares of the highest filled and the lowest empty state are means over any states that are degenerate with them. Those within 0.3 eV can differ, since a flatter band nearby can outweigh that state.", "The rest of the states lies in shells that aren't named, such as most elements' outer s, or in no orbital, as between the atoms. Most metals' empty p shells aren't projected on, so their neighbours' counts and shares take in part of that weight.", "The empty d shell of Ba is projected on for the shares, and not for the counts.", "The empty d shell of Cs isn't projected on, so the other atoms' shares take in part of that weight.", "The d shells of Ba and Pu are wide enough to take in part of the neighbours' states, so their weight in the filled states can be too high.", "These states are calculated without spin–orbit coupling, which would split Ba 5p and Cs 5p.", "The remaining notes are on the crystal's structure and ground state.", "With spin–orbit coupling a gap in r²SCAN+U is usually too narrow, so it needn't be nearer the real one than the gap without.", "r²SCAN+U can choose the wrong magnetic order, or give one to a crystal that really has none."], "caution": "The crystal's structure or ground state is in some doubt; see the notes after the results.", "structure": {"cell": {"a": 4.405, "b": 6.703, "c": 12.193}, "sites": [["Cs", "2a", 0, 0, 0], ["Ba", "4j", 0.5, 0, 0.2738], ["Pu", "2c", 0.5, 0.5, 0], ["O", "2d", 0.5, 0, 0.5], ["O", "8l", 0, 0.2112, 0.3694]], "relaxed_in": "r²SCAN+U (U = 1 eV on Pu)", "starting_structure": "a calculated one from the Alexandria database"}, "values": {"filled_shells": {"Cs 5p": {"electrons_per_atom": 5.9, "centre_eV": -7.83, "lower_mark_eV": -8.0, "upper_mark_eV": -7.5}, "Ba 5p": {"electrons_per_atom": 5.9, "centre_eV": -11.15, "lower_mark_eV": -11.4, "upper_mark_eV": -10.3}, "Pu 6d": {"electrons_per_atom": 1.7, "centre_eV": -2.81, "lower_mark_eV": -6.8, "upper_mark_eV": -1.9}, "Pu 5f": {"electrons_per_atom": 4.7, "centre_eV": -1.39, "lower_mark_eV": -2.6, "upper_mark_eV": -0.1}, "O 2p": {"electrons_per_atom": 5.0, "centre_eV": -1.77, "lower_mark_eV": -3.0, "upper_mark_eV": -0.6}}, "shares_within_0.3_eV_of_the_valence_band_top_percent": {"Pu 5f": 49, "O 2p": 44, "Ba 5d": 4, "the rest": 4}, "shares_within_0.3_eV_of_the_conduction_band_bottom_percent": {"Pu 5f": 87, "O 2p": 7, "Ba 5d": 4, "the rest": 3}, "shares_of_the_highest_filled_state_percent": {"Pu 5f": 49, "O 2p": 46, "Ba 5d": 1, "the rest": 4}, "shares_of_the_lowest_empty_state_percent": {"Pu 5f": 91, "Ba 5d": 4, "O 2p": 3, "the rest": 2}}, "ground_state": {"method": "r²SCAN+U", "program": "dft", "energy_above_hull_meV_per_atom": 0, "magnetic_order": "antiferromagnetic"}, "notes_on_the_results": {"notes": ["The highest energy at which Cs 5p holds most of the states is −7.47 eV, and the next band begins 3.45 eV above that. The highest energy at which Ba 5p holds most of the states is −10.82 eV, and the next band begins 2.75 eV above that.", "The remaining notes are on the crystal's structure and ground state.", "The ground state's moments on plutonium are the spins alone, without the orbital moments that spin–orbit coupling brings. The real moments on plutonium, and their order, may be quite different, or they may vanish.", "An order of the f orbitals strains the crystal by up to 0.2% and shifts atoms by up to 0.02 Å, which is averaged out in the structure that is given.", "The electrons with a U may settle in several states, and this is the lowest that a search found in this cell."]}, "run_times": {"this_property": ["r²SCAN+U single point with density of states, 2 runs (18 atoms, 60 k-points, 630-point k-mesh for the density of states, spin-polarised): 8.6 to 14 min each on 16 vCPUs (Intel Xeon).", "Of these, the runs added for the analysis of the shells (methods run: r²SCAN+U) used 2.3 vCPU-hours.", "Of these, the runs added for the analysis of the band edges (methods run: r²SCAN+U) used 3.7 vCPU-hours.", "A calculation may also rest on runs that weren't added for it."]}}